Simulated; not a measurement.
{"formula": "CdO", "space_group": "Fm-3m", "property": "sound speeds, the Debye temperature, and rough estimates of the thermal conductivity", "method": {"name": "Christoffel's equation for sound, starting from the crystal as relaxed in vdW-DF2", "program": "VASP 6.6.1", "run_in": "vdW-DF2", "by_quantity": ["Debye temperature, longitudinal speed of sound, transverse speed of sound: vdW-DF2, from the elastic constants"], "in_general": "The elastic constants, from strained cells in the ground state's own method, give the speeds and the Debye temperature. Cahill's model gives the conductivity of a glass, and Slack's formula a rough one for the crystal, with no scattering calculated and the anharmonicity guessed from Poisson's ratio. In our test on 51 measured crystals, with r²SCAN's elastic constants, Slack's was typically off by a factor of 2.6, either way. The ground state's own program gives the stresses. Our own scripts fit the elastic constants to them, and apply the published formulas."}, "values": {"longitudinal_sound_speed_of_a_polycrystal_in_km/s": 4.78, "shear_sound_speed_of_a_polycrystal_in_km/s": 2.39, "Debye_mean_of_the_sound_speeds_in_km/s": 2.68, "highest_sound_speed_in_any_direction_in_km/s": 4.89, "lowest_sound_speed_in_any_direction_in_km/s": 2.17, "acoustic_impedance_of_a_polycrystal_in_MRayl": 35.3, "Debye_temperature_from_the_elastic_constants_in_K": 328, "least_lattice_thermal_conductivity_at_300_K_by_Cahill's_model_in_W/(m_K)": 0.82, "lattice_thermal_conductivity_at_300_K_by_Slack's_formula_in_W/(m_K)": null}, "structure": {"cell": {"a": 4.867}, "sites": [["Cd", "4a", 0, 0, 0], ["O", "4b", 0.5, 0.5, 0.5]], "relaxed_in": "vdW-DF2", "starting_structure": "a measured one from the Crystallography Open Database"}, "notes_on_the_results": {"notes": ["Sound, from the elastic constants by VASP's vdW-DF2: in a polycrystal 4.78 km/s lengthwise and 2.39 in shear, from a bulk modulus of 112 GPa, a shear modulus of 42.3 GPa and a density of 7.40 g/cm³. Its acoustic impedance is 35.3 MRayl.", "The three waves' speeds in km/s are 4.64, 2.55 and 2.55 along a. Over all directions they range from 2.17 to 4.89.", "Debye temperature: 328 K, from a mean speed of 2.68 km/s, which is over the single crystal's directions and weights the slowest waves most.", "Cahill's model gives 0.82 W/(m K) at 300 K for the conductivity that its lattice would have as a glass, which is roughly the least that it could have.", "In vdW-DF2 it is a metal, whose electrons carry and scatter heat, so Slack's estimate is left out."]}, "run_times": {"this_calculation": ["The learned potential PET-OMat, finite-difference Hessian to precondition DFT's relaxation, 2 runs (2 atoms): 1 s each on 4 vCPUs (AMD EPYC).", "VASP, vdW-DF2 relaxation in a fixed cell for the elastic constants, 2 runs (2 atoms, 24×24×24 k-mesh, 1 step): 65 to 85 s each on 16 vCPUs.", "Together these used 40 vCPU-minutes."]}}